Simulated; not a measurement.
{"formula": "Na5NpSe6", "space_group": "C2/m", "property": "magnetic ground state among collinear orders", "method": {"name": "r²SCAN+rVV10", "program": "dft", "known_error": "On compounds of Ce, Yb and the actinides in our tests, it told rightly whether a magnet has a net moment or is an antiferromagnet in 29 of 41, and gave moments to 30 of 43 that have no magnetic order."}, "notes": ["The moments are spins alone, and a site's is that within a sphere whose radius is about 0.4 of its atom's shortest bond.", "A label such as Se1 counts that element's sites, in the structure's order.", "The values with spin–orbit coupling rest on a further run, with no atom moved and the spins started along c. All the others leave it out. A small change in an actinide's spin doesn't show that the coupling matters little.", "The polarisation is averaged over about 0.1 eV.", "A partly filled 5f shell has several states in r²SCAN, and a calculation can end in one that is up to 0.1 eV per atom above the lowest, with another gap and another ranking of the magnetic orders.", "The moments on neptunium are the spins alone, without the orbital moment, which opposes the spin and is usually as large or larger. The real moments on neptunium, and their order, may be quite different, or they may vanish.", "r²SCAN+rVV10 can give a metal moments that are too large, or that the real one lacks, and can choose the wrong order."], "caution": "Some of these results are doubtful; see the notes after them.", "structure": {"cell": {"a": 7.208, "b": 12.51, "c": 7.11, "beta": 110.26}, "sites": [["Na", "2a", 0, 0, 0], ["Na", "4g", 0, 0.3239, 0], ["Na", "4h", 0, 0.1675, 0.5], ["Np", "2d", 0, 0.5, 0.5], ["Se", "4i", 0.2755, 0, 0.7322], ["Se", "8j", 0.2315, 0.3469, 0.735]], "relaxed_in": "r²SCAN+rVV10", "starting_structure": "a calculated one from the Alexandria database"}, "values": {"magnetic_order": "ferrimagnetic", "kind_of_order_is_decided_in_this_method": true, "net_moment_μB_per_formula_unit": 0.0, "site_moments_μB": {"Np": 2.13, "Se1": -0.29, "Se2": -0.24}, "spin_polarisation_at_fermi_level_percent": 100, "whole_band_gap_of_the_insulating_spin_eV": 1.72, "with_spin_orbit": {"sizes_of_spin_moments_μB": {"Np": 1.88, "Se": 0.23}}, "without_it_on_the_same_k_points": {"sizes_of_spin_moments_μB": {"Np": 2.13, "Se": 0.26}}, "list_of_orders": [{"order": "parallel spins on Np", "energy_meV_per_magnetic_atom": 0}, {"order": "spins opposed in none of the Np–Np pairs at 7.11 Å and 2/3 at 7.22 Å", "energy_meV_per_magnetic_atom": 8.9}, {"order": "spins opposed in all of the Np–Np pairs at 7.11 Å and none at 7.22 Å", "energy_meV_per_magnetic_atom": 15.3}, {"order": "spins opposed in all of the Np–Np pairs at 7.11 Å and 2/3 at 7.22 Å", "energy_meV_per_magnetic_atom": 24}]}, "ground_state": {"method": "r²SCAN+rVV10", "program": "dft", "energy_above_hull_meV_per_atom": 105}, "notes_on_the_results": {"notes": ["By their coarse meshes of k-points, the list's energies can be several meV off.", "The sites' moments are cancelled by an opposed spin that is spread over the other atoms and between them.", "This is the lowest state found from eight collinear starts. The list's distances and energies, per Np, are from rougher runs with fewer k-points, on the structure relaxed from parallel spins. With the full k-points, and relaxed only where that promised a gain, the best other state whose large spins aren't parallel lies 9.4 meV per Np higher. The list leaves out the state without moments, which lies at +592.", "The ground state's Fermi level lies about 0.2 eV below a gap of about 0.4 eV, with 1 hole between them for every 12 atoms. It is a half-metal, with its gap in the spin of the negative moments. r²SCAN puts the filled 5f levels of neptunium too high and the empty ones too low, which can close a gap, and then makes its magnetic order and spin polarisation unreliable."]}}